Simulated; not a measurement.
{"formula": "SrRh6Se8", "space_group": "R-3", "property": "Bader charges", "method": {"name": "r²SCAN, with Bader's analysis of the density", "program": "our DFT code", "known_error": "In our tests on over 100 crystals, our DFT code's and VASP's mean charges of an element differed by 0.01 e in the median, and by about 0.3 e at most, in perchlorates, where our DFT code's match a calculation with all the electrons."}, "notes": ["A Bader charge is not an oxidation state: in a salt it's usually smaller, and in an alloy it also counts how the atoms share the space.", "Our own script averages the atoms' charges, and gives any maximum of the density on a bond between two like atoms of a non-metal or metalloid to those atoms.", "Electrons between the atoms, as in an electride, count as an atom's unless the density has a maximum there."], "structure": {"cell": {"a": 9.468, "c": 11.831}, "sites": [["Sr", "3a", 0, 0, 0], ["Rh", "18f", 0.0197, 0.199, 0.3879], ["Se", "6c", 0, 0, 0.2515], ["Se", "18f", 0.0129, 0.388, 0.2467]], "relaxed_in": "r²SCAN", "starting_structure": "a calculated one from the Alexandria database"}, "values": {"mean_charges_e": {"Sr": 1.52, "Rh": 0.23, "Se": -0.36}, "mean_basin_volumes_Å3": {"Sr": 19.0, "Rh": 16.1, "Se": 23.8}}, "ground_state": {"method": "r²SCAN", "program": "our DFT code", "energy_above_hull_meV_per_atom": 103, "magnetic_order": "none"}, "run_times": {"this_property": ["Our DFT code, r²SCAN single point with Bader charges (15 atoms, 324 k-points): 27 s on 16 vCPUs (Intel Xeon)."]}}